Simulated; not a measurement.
{"formula": "Ba3La4O9", "space_group": "R3", "property": "phonon spectrum", "method": {"name": "harmonic phonons by finite displacements in r²SCAN", "program": "The DFT code for the forces and phonopy 4.13 for the interpolation, with our own scripts for the force constants and sums", "known_error": "In our tests of r²SCAN on insulators without moments, the highest optical frequency at Γ, without any longitudinal shift, was typically 1.3% from the measured one (91 crystals) and the entropy at 298 K 1.2% (62), with nine in ten within about 6 and 4%, but one soft polar mode was 30% too low."}, "notes": ["The force constants are from frozen waves at 4 distinct wavevectors, on a superlattice that is at least 12 Å across.", "The LO–TO splitting is from Born charges and ε∞ found by perturbation theory with r²SCAN.", "The sums over the modes are given whether or not the crystal survives to each temperature, and leave out anharmonicity and thermal expansion.", "An instability between the calculated wavevectors could be missed, as could a weak one to a uniform strain.", "The Debye temperature is that of a Debye spectrum with the same mean frequency, and can lie far from the usual one, which rests on the sound waves.", "The dispersion's lines are in the reciprocal axes of the conventional cell, and run from Γ up to the wave that doubles the primitive cell. A point with * is interpolated, which is least sure for the lowest branches, and can make a real mode imaginary. At ζ = 0 the longitudinal modes have their shift for that direction.", "Wavevectors q are in the reciprocal axes of the conventional cell.", "The remaining notes are on the crystal's structure and ground state.", "The gap in r²SCAN is typically 20 to 30% too narrow, by our tests."], "structure": {"cell": {"a": 6.364, "c": 27.08}, "sites": [["Ba", "3a", 0, 0, 0], ["Ba", "3a", 0, 0, 0.1722], ["Ba", "3a", 0, 0, 0.5729], ["La", "3a", 0, 0, 0.305], ["La", "3a", 0, 0, 0.4324], ["La", "3a", 0, 0, 0.7401], ["La", "3a", 0, 0, 0.8691], ["O", "9b", 0.0183, 0.6154, 0.0333], ["O", "9b", 0.0732, 0.3376, 0.92], ["O", "9b", 0.0776, 0.7357, 0.4791]], "relaxed_in": "r²SCAN", "starting_structure": "a calculated one from the Alexandria database"}, "values": {"has_imaginary_modes": false, "highest_frequency_cm-1": 596, "optical_frequencies_at_gamma_cm-1": [43, 60, 60, 68, 68, 81, 99, 99, 101, 107, 107, 117, 134, 134, 141, 141, 159, 159, 167, 175, 179, 179, 180, 193, 200, 200, 238, 253, 253, 271, 273, 273, 287, 287, 320, 326, 326, 346, 365, 365, 377, 377, 456, 538, 595], "frequencies_at_zone_boundary_cm-1": {"q = (0, 1/2, 1)": [28, 40, 50, 54, 60, 66, 72, 76, 81, 88, 90, 94, 99, 113, 115, 121, 130, 133, 140, 146, 158, 162, 176, 180, 181, 193, 197, 204, 220, 228, 242, 245, 256, 258, 268, 274, 308, 344, 350, 355, 359, 373, 380, 391, 483, 510, 536, 568], "q = (0, 0, 3/2)": [30, 30, 40, 40, 44, 75, 81, 81, 89, 94, 95, 95, 109, 109, 112, 133, 133, 140, 142, 142, 162, 162, 176, 176, 201, 201, 201, 216, 221, 252, 252, 259, 269, 269, 285, 290, 290, 330, 330, 337, 355, 355, 383, 383, 389, 528, 570, 584], "q = (1/2, 0, 1/2)": [31, 38, 44, 57, 64, 66, 68, 74, 76, 91, 93, 100, 106, 108, 111, 113, 126, 135, 138, 148, 159, 165, 171, 177, 190, 193, 197, 213, 222, 228, 240, 243, 255, 262, 268, 275, 314, 340, 345, 354, 361, 373, 378, 386, 483, 513, 552, 558]}, "dispersion_cm-1": {"(ζ, 0, 0)": {"ζ = 0": [0, 0, 0, 43, 60, 63, 68, 68, 81, 99, 101, 103, 107, 117, 123, 135, 137, 141, 145, 159, 165, 167, 175, 179, 180, 180, 193, 200, 202, 238, 253, 271, 271, 273, 287, 287, 297, 320, 326, 346, 357, 365, 377, 377, 456, 521, 538, 595], "ζ = 3/4*": [34, 37, 53, 55, 62, 70, 73, 77, 81, 90, 94, 96, 103, 105, 115, 124, 127, 137, 142, 150, 161, 169, 172, 177, 194, 200, 201, 207, 213, 226, 244, 252, 253, 264, 278, 282, 312, 334, 340, 348, 364, 369, 374, 384, 446, 521, 553, 574], "ζ = 3/2": [28, 40, 50, 54, 60, 66, 72, 76, 81, 88, 90, 94, 99, 113, 115, 121, 130, 133, 140, 146, 158, 162, 176, 180, 181, 193, 197, 204, 220, 228, 242, 245, 256, 258, 268, 274, 308, 344, 350, 355, 359, 373, 380, 391, 483, 510, 536, 568]}, "(ζ, ζ, 0)": {"ζ = 0": [0, 0, 0, 43, 60, 63, 68, 68, 81, 99, 101, 103, 107, 117, 123, 135, 137, 141, 145, 159, 165, 167, 175, 179, 180, 180, 193, 200, 202, 238, 253, 271, 271, 273, 287, 287, 297, 320, 326, 346, 357, 365, 377, 377, 456, 521, 538, 595], "ζ = 1/3*": [33, 45, 50, 55, 59, 60, 66, 71, 75, 83, 93, 97, 104, 110, 115, 121, 128, 139, 142, 148, 158, 159, 169, 183, 187, 192, 199, 207, 218, 235, 237, 248, 253, 260, 269, 276, 298, 342, 351, 355, 362, 368, 381, 389, 495, 506, 552, 554], "ζ = 1/2": [28, 40, 50, 54, 60, 66, 72, 76, 81, 88, 90, 94, 99, 113, 115, 121, 130, 133, 140, 146, 158, 162, 176, 180, 181, 193, 197, 204, 220, 228, 242, 245, 256, 258, 268, 274, 308, 344, 350, 355, 359, 373, 380, 391, 483, 510, 536, 568]}, "(0, 0, ζ)": {"ζ = 0": [0, 0, 0, 52, 60, 60, 68, 68, 81, 99, 99, 104, 107, 107, 118, 135, 135, 141, 141, 159, 159, 174, 179, 179, 179, 185, 200, 200, 237, 253, 253, 270, 273, 273, 287, 287, 311, 324, 326, 326, 365, 365, 377, 377, 384, 533, 550, 596], "ζ = 3/4*": [18, 19, 42, 48, 51, 55, 76, 78, 78, 96, 97, 104, 107, 109, 120, 132, 136, 141, 143, 150, 159, 161, 176, 179, 191, 198, 200, 200, 238, 251, 257, 260, 262, 278, 285, 291, 297, 326, 329, 333, 358, 361, 381, 381, 387, 530, 559, 591], "ζ = 3/2": [30, 30, 40, 40, 44, 75, 81, 81, 89, 94, 95, 95, 109, 109, 112, 133, 133, 140, 142, 142, 162, 162, 176, 176, 201, 201, 201, 216, 221, 252, 252, 259, 269, 269, 285, 290, 290, 330, 330, 337, 355, 355, 383, 383, 389, 528, 570, 584]}}, "density_of_states": {"bin_width_cm-1": 40, "percent_of_modes": [3, 15, 14, 11, 12, 8, 11, 3, 7, 8, 0, 1, 2, 3, 2]}, "mean_frequency_cm-1": 213, "mean_frequency_by_element_cm-1": {"Ba": 90, "La": 138, "O": 287}, "debye_temperature_of_the_mean_frequency_K": 408, "widest_gap_cm-1": 11, "branch_groups": [{"branches": 45, "range_cm-1": [0, 495], "kinetic_energy_percent": {"O": 54, "La": 26, "Ba": 20}}, {"branches": 3, "range_cm-1": [506, 596], "kinetic_energy_percent": {"O": 97}}], "zero_point_energy_meV_per_atom": 39.6, "vibrational_free_energy_meV_per_atom": {"50 K": 39, "100 K": 35, "200 K": 17, "298 K": -11, "600 K": -138, "1000 K": -365}, "vibrational_entropy_J_per_K_mol_atoms": {"50 K": 4.2, "100 K": 11.2, "200 K": 23.0, "298 K": 31.5, "600 K": 47.9, "1000 K": 60.4}, "isochoric_heat_capacity_J_per_K_mol_atoms": {"50 K": 7.0, "100 K": 13.6, "200 K": 20.0, "298 K": 22.3, "600 K": 24.2, "1000 K": 24.7}, "isochoric_specific_heat_at_298_K_J_per_g_K": 0.321, "mean_on_site_force_constant_N_per_m": {"Ba": 87, "La": 198, "O": 94}, "rms_displacement_along_one_axis_at_298_K_Å": {"Ba": 0.12, "La": 0.086, "O": 0.134}, "rms_displacement_along_one_axis_at_0_K_Å": {"Ba": 0.042, "La": 0.034, "O": 0.071}, "rms_displacement_by_axis_at_298_K_Å": {"Ba": {"c": 0.141, "perpendicular to c": 0.108}, "La": {"c": 0.086, "perpendicular to c": 0.086}, "O": {"c": 0.146, "perpendicular to c": 0.128}}}, "ground_state": {"method": "r²SCAN", "program": "dft", "energy_above_hull_meV_per_atom": 55, "magnetic_order": "none"}, "notes_on_the_results": {"notes": ["The optical frequencies at Γ are without the shift of the longitudinal modes, which takes none above the highest.", "The zone's boundary is listed only where a wave doubles the cell. The softest mode there has 77% of its kinetic energy on Ba, 12% on O and 10% on La. Ba moves furthest."]}, "run_times": {"this_property": ["r²SCAN single point (16 atoms, 128 k-points): 25 s on 4 vCPUs (AMD EPYC).", "r²SCAN single point, 144 runs: from 13 s (16 atoms, 128 k-points) to 1.7 min (32 atoms, 64 k-points) on 16 vCPUs, summing to 1.7 h.", "r²SCAN DFPT permittivity and Born charges with their ground state (16 atoms, 32 k-points, further k-points of its own for the field's response): 43 s on 4 vCPUs (Intel Xeon 6975P-C).", "phonopy, phonon spectrum and thermal properties from given force constants (16 atoms): 7 s on 4 vCPUs (AMD EPYC).", "phonopy, phonon density of states from given force constants (16 atoms): 4 s on 4 vCPUs (AMD EPYC).", "phonopy, phonon dispersion from given force constants (16 atoms): 2 s on 4 vCPUs (AMD EPYC).", "Together these used 28 vCPU-hours."]}}